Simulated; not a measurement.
{"formula": "Na3MoO4Cl", "space_group": "P4/nmm", "property": "the band gap as a Kohn–Sham gap plus an explicit derivative discontinuity", "method": {"name": "the GLLB-SC potential, starting from the crystal as relaxed in r²SCAN", "program": "GPAW 26.7.0", "in_general": "Kuisma and colleagues' potential (2010) models exact exchange, and jumps when an electron is added. It runs self-consistently on the ground state's structure, in any antiferromagnetic order, without spin–orbit coupling. Against measured gaps (Tran and Blaha's list, 2017), at measured cells, ours err by 0.35 eV without bias for 29 common s–p semiconductors. They average 0.8 eV too high for 19 wide-gap insulators, and 0.9 too low for four copper(I) compounds. GPAW gives the levels and the discontinuity, and our own scripts find the band edges. Any check in JDFTx uses pseudopotentials from an atomic solver of our own, since it can't read GPAW's files."}, "structure": {"origin_choice": 2, "cell": {"a": 7.456, "c": 5.304}, "sites": [["Na", "2c", 0.25, 0.25, 0.3566], ["Na", "4d", 0, 0, 0], ["Mo", "2b", 0.75, 0.25, 0.5], ["O", "8i", 0.25, 0.5602, 0.299], ["Cl", "2c", 0.25, 0.25, 0.8415]], "relaxed_in": "r²SCAN", "starting_structure": "a measured one from the Crystallography Open Database"}, "values": {"band_gap_in_GLLB-SC_in_eV": null, "excess_of_the_least_direct_gap_over_the_band_gap_in_GLLB-SC_in_eV": null}, "notes_on_the_results": {"notes": ["Band gap in GLLB-SC, by GPAW, on the structure that r²SCAN gave: not settled, since the electrons did not reach self-consistency."]}, "run_times": {"this_calculation": ["GPAW, GLLB-SC ground state and band-edge search, with its SCF unconverged (18 atoms, 45 k-points): 13 min on 16 vCPUs (AMD EPYC)."]}}